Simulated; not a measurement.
{"material": "amorphous SiO₂/largely crystalline HfO₂ with an oxide layer of 50% Dy and 50% Y", "family": "dipole layers between amorphous silica and largely crystalline hafnia", "design": {"dopant": "Dy", "codopant": "Y", "share": 50}, "added_cations_1e14_per_cm2": {"Dy": 3.63, "Y": 3.63}, "method": "Learned potentials made this structure. NEP89 quenched the two films, and PET-MAD relaxed them, and then, with every mass set to 25 u, melted the middle of the stack at 5000 K, held it at 3200 K for 4.5 ps, cooled it to 1400 K in 9 ps and then to 100 K, and relaxed it. r²SCAN in our DFT code at 500 eV (PAW, Γ point, dipole correction) then relaxed it for up to 12 steps, towards 0.12 eV/Å. Atoms tagged 0 stayed where the potentials put them, and those tagged 2 moved as one body. The undoped stacks' and crystalline oxides' values were calculated beforehand in our DFT code, with the same PAW files. A threshold shift is the vacuum step of a blank, which is the same stack with a layer of HfO₂, less this stack's. The learned potential is poor for open 4f shells, so it melted Y in place of Dy, and only the DFT relaxation tells the two apart. There Dy is trivalent, with its 4f electrons held in the core, so their levels are left out of the gap.", "check_against_measurements": "This method missed its check: for six elements, differences between mean shifts were 0.32 V off, where 0.25 was allowed and predicting no change gives 0.44. That supports a large change's direction, and not its size. The other quantities are unchecked. Measured with Dy alone, in other stacks: about −0.25 V from a 1 nm cap, of which an unknown share reached the interface (Van Elshocht et al., Journal of Vacuum Science and Technology B 27, 209, 2009). Measured with Y alone, in other stacks: −0.14 V for 0.1 nm of its oxide, and −0.22 V for 0.7 nm (Zheng et al., IEEE Transactions on Electron Devices, 2022).", "limits": "There is no silicon channel, gate metal or fixed charge, and the layer was put at the interface by hand. The potentials have no explicit long-range electrostatics. PET-MAD's energies favour large dipoles more than r²SCAN's do, so it probably exaggerates differences between layers. The slab's free faces can set its gap. The melt's height is fixed by an assumed volume for each oxide, which the added thickness mostly repeats.", "note": "This is one small glass. Its step scatters from glass to glass by 0.6 to 1.2 V, depending on the layer, so only the mean of many is a prediction. A state's shares are as our DFT code divides it among the atoms, and another division would give other shares.", "caution": "Some of these results are doubtful; see the notes after them.", "zero_of_the_shifts": "The blank only adds HfO₂ to HfO₂, which should shift nothing, yet its vacuum step lies 0.26 ± 0.05 V from that of the stack with no layer, for an unknown cause. So the zero of these shifts is unsure by about that much, and those from the blank were mostly more negative than the measured ones.", "threshold_shift_of_all_cells_V": {"mean": -0.301, "standard_error": 0.07, "cells": 128, "mean_from_the_stack_with_no_layer": -0.036}, "r2SCAN": {"vacuum_step_hafnia_less_silica_eV": -1.487, "slab_gap_eV": 4.069, "highest_filled_state_shares": {"O": 0.95, "Si": 0.01, "Hf": 0.03, "Y": 0.01, "Dy": 0.0}, "lowest_empty_state_shares": {"O": 0.54, "Si": 0.0, "Hf": 0.45, "Y": 0.0, "Dy": 0.01}, "threshold_shift_V": -0.173, "largest_force_left_eV_per_angstrom": 0.414, "dopants": {"Dy": {"effective_coordination_number": 5.14, "oxygen_bond_angstrom": 2.242, "share_of_its_oxygens_on_Si": 0.21, "share_of_its_oxygens_on_Hf": 0.79}, "Y": {"effective_coordination_number": 5.56, "oxygen_bond_angstrom": 2.279, "share_of_its_oxygens_on_Si": 0.38, "share_of_its_oxygens_on_Hf": 0.62}}, "Si_O_Si_bridges": 42, "oxygens_on_one_Si": 12, "O_O_bonds": 0}, "structure_from_the_learned_potentials": {"cell_angstrom": [10.5, 10.5, 29.0], "elements": "O O O O O O Si O O O O Si O Si O O O O O O Si Si O O O Si O O Si Si O O Si O O O Si Si O O O Si O Si O Si O O O O O Si Si Si O O Si Si O Si O Si O Si O O O Si O O O Si O Hf Hf O O Hf O Hf Hf O O Hf O O Hf O O O O O Hf Hf Hf O O O O O O Hf O Hf O O O Hf O Hf O Hf Hf Hf O O Hf O O O O O O Hf O O O O O O O O Hf O O O Hf Hf O O Hf Hf O O Y Y O O Dy O O Dy Y O O O O Y O O Dy O Dy O", "tags": "01110010100100101010101110010100001011001011010001100111001001001101110112221122112222222111111122212222122211122111112121111222112112212122211111111111111111111111", "positions_angstrom": [[5.513, 0.102, 5.513], [9.798, 0.783, 9.964], [1.588, 4.956, 13.842], [4.769, 5.448, 14.849], [1.048, 9.253, 6.276], [4.401, 6.578, 8.401], [4.379, 3.553, 9.68], [0.268, 1.223, 5.472], [7.272, 2.116, 11.844], [9.171, 1.807, 7.458], [7.974, 6.078, 5.344], [4.609, 0.413, 13.768], [6.774, 4.021, 6.322], [9.333, 6.546, 8.085], [6.425, 0.284, 10.01], [2.059, 8.61, 8.59], [0.431, 0.767, 12.617], [5.366, 3.629, 8.404], [9.139, 9.583, 11.864], [2.837, 3.448, 8.963], [4.921, 7.807, 9.347], [8.251, 4.642, 6.122], [5.837, 7.133, 10.499], [10.456, 5.63, 11.911], [6.367, 5.935, 12.673], [6.03, 10.327, 8.527], [4.247, 4.987, 6.359], [4.798, 2.258, 10.569], [10.263, 1.562, 8.61], [2.18, 8.707, 10.169], [8.074, 7.434, 7.531], [4.642, 2.486, 6.104], [9.298, 1.867, 5.838], [9.106, 3.44, 5.4], [1.021, 0.538, 15.165], [2.879, 0.58, 6.012], [6.029, 1.376, 11.174], [0.671, 4.32, 12.629], [4.71, 0.629, 7.986], [7.489, 8.835, 5.417], [3.028, 0.451, 13.464], [4.408, 0.924, 6.396], [1.432, 7.47, 10.934], [1.461, 0.017, 13.669], [7.22, 0.104, 7.473], [5.132, 6.103, 11.566], [5.75, 8.758, 8.29], [9.016, 5.047, 7.511], [2.831, 7.26, 6.456], [0.248, 3.006, 9.142], [1.34, 9.947, 10.723], [1.318, 0.357, 6.392], [1.547, 7.996, 7.183], [1.472, 3.799, 9.785], [4.901, 1.678, 14.802], [9.504, 6.745, 9.692], [7.268, 7.373, 6.097], [4.265, 6.544, 6.779], [5.442, 0.412, 12.37], [5.257, 3.793, 6.791], [1.049, 0.831, 7.929], [6.299, 5.504, 14.229], [5.643, 7.14, 6.137], [7.098, 10.354, 5.861], [4.645, 4.789, 10.719], [3.81, 8.65, 10.245], [0.276, 7.023, 7.465], [10.358, 10.467, 11.281], [10.082, 3.402, 13.31], [1.173, 5.362, 9.528], [8.124, 0.929, 5.2], [0.348, 6.336, 10.516], [5.297, 9.65, 14.533], [0.41, 1.864, 23.37], [0.411, 7.119, 23.368], [5.663, 3.017, 23.791], [8.888, 5.758, 18.139], [4.942, 3.583, 15.857], [9.165, 8.268, 23.792], [9.162, 9.704, 22.264], [0.318, 5.534, 19.263], [1.872, 4.388, 20.134], [2.156, 8.266, 23.794], [7.41, 7.12, 23.373], [7.41, 0.614, 21.783], [3.91, 0.614, 21.781], [2.161, 4.453, 22.271], [5.661, 8.268, 23.8], [9.161, 5.826, 23.741], [9.029, 8.556, 17.6], [5.238, 1.969, 19.67], [3.304, 7.533, 15.71], [7.364, 8.862, 18.834], [1.983, 7.568, 17.282], [7.054, 1.467, 19.777], [0.532, 6.812, 15.975], [7.414, 3.341, 21.976], [3.911, 5.866, 21.786], [0.414, 5.857, 21.788], [6.21, 8.63, 17.109], [0.412, 3.331, 21.979], [3.91, 7.116, 23.372], [5.658, 0.576, 23.738], [2.16, 9.701, 22.263], [9.396, 2.095, 16.115], [0.411, 8.581, 21.97], [2.164, 5.824, 23.742], [5.662, 4.457, 22.267], [6.55, 2.702, 16.699], [3.982, 0.421, 19.595], [8.99, 9.499, 20.138], [5.66, 9.705, 22.269], [9.165, 4.455, 22.27], [7.47, 5.293, 19.695], [6.762, 7.058, 19.262], [9.332, 4.62, 20.304], [8.482, 3.445, 17.11], [5.803, 9.9, 20.047], [2.159, 3.013, 23.799], [7.447, 0.401, 18.138], [3.911, 3.339, 21.982], [1.851, 5.534, 17.777], [2.491, 1.868, 19.102], [5.055, 7.018, 16.591], [3.815, 7.304, 18.227], [9.16, 0.574, 23.736], [3.912, 8.588, 21.983], [0.41, 0.607, 21.785], [0.776, 7.472, 19.108], [5.673, 4.615, 20.186], [7.41, 5.867, 21.788], [10.491, 0.917, 18.737], [8.995, 6.923, 16.213], [9.161, 3.016, 23.796], [5.659, 5.826, 23.741], [1.225, 9.476, 17.427], [7.411, 1.87, 23.366], [0.756, 2.461, 19.706], [7.41, 8.588, 21.982], [2.16, 0.572, 23.735], [3.91, 1.866, 23.367], [0.364, 9.478, 19.326], [2.198, 9.841, 20.133], [2.968, 3.164, 16.258], [0.97, 4.48, 15.966], [2.368, 7.076, 13.704], [6.979, 6.567, 15.296], [1.551, 3.617, 11.416], [3.843, 5.324, 19.25], [7.859, 0.426, 14.708], [4.103, 0.263, 17.577], [6.035, 0.336, 16.34], [9.585, 10.322, 16.12], [0.109, 3.597, 18.176], [1.38, 8.927, 13.587], [6.727, 3.966, 14.437], [8.947, 8.465, 14.909], [8.25, 2.466, 13.746], [9.217, 4.849, 15.818], [7.801, 3.17, 19.039], [2.27, 1.145, 16.902], [5.092, 5.095, 17.364], [7.635, 9.254, 13.385], [3.904, 6.729, 12.348]]}, "structure_after_r2SCAN": {"cell_angstrom": [10.5, 10.5, 29.0], "elements": "O O O O O O Si O O O O Si O Si O O O O O O Si Si O O O Si O O Si Si O O Si O O O Si Si O O O Si O Si O Si O O O O O Si Si Si O O Si Si O Si O Si O Si O O O Si O O O Si O Hf Hf O O Hf O Hf Hf O O Hf O O Hf O O O O O Hf Hf Hf O O O O O O Hf O Hf O O O Hf O Hf O Hf Hf Hf O O Hf O O O O O O Hf O O O O O O O O Hf O O O Hf Hf O O Hf Hf O O Y Y O O Dy O O Dy Y O O O O Y O O Dy O Dy O", "tags": "01110010100100101010101110010100001011001011010001100111001001001101110112221122112222222111111122212222122211122111112121111222112112212122211111111111111111111111", "positions_angstrom": [[5.513, 0.102, 5.513], [9.685, 0.664, 9.839], [1.771, 4.893, 13.688], [4.786, 4.779, 14.394], [1.048, 9.253, 6.276], [4.401, 6.578, 8.401], [4.361, 3.564, 9.651], [0.268, 1.223, 5.472], [7.165, 1.967, 11.82], [9.171, 1.807, 7.458], [7.974, 6.078, 5.344], [4.255, 0.125, 13.499], [6.774, 4.021, 6.322], [9.333, 6.546, 8.085], [6.399, 0.242, 10.01], [2.059, 8.61, 8.59], [0.021, 0.56, 12.485], [5.366, 3.629, 8.404], [8.93, 9.292, 11.579], [2.837, 3.448, 8.963], [4.935, 7.795, 9.354], [8.251, 4.642, 6.122], [5.879, 7.117, 10.498], [10.462, 5.445, 11.87], [6.468, 5.663, 12.57], [6.03, 10.327, 8.527], [4.247, 4.987, 6.359], [4.751, 2.272, 10.516], [10.263, 1.562, 8.61], [2.157, 8.614, 10.169], [8.074, 7.434, 7.531], [4.642, 2.486, 6.104], [9.298, 1.867, 5.838], [9.106, 3.44, 5.4], [0.628, 0.312, 14.93], [2.879, 0.58, 6.012], [5.895, 1.319, 11.132], [0.799, 4.21, 12.587], [4.71, 0.629, 7.986], [7.489, 8.835, 5.417], [2.658, 0.114, 13.241], [4.408, 0.924, 6.396], [1.475, 7.327, 10.927], [1.084, -0.266, 13.482], [7.22, 0.104, 7.473], [5.196, 6.037, 11.551], [5.75, 8.758, 8.29], [9.016, 5.047, 7.511], [2.831, 7.26, 6.456], [0.213, 2.958, 9.229], [1.196, 9.791, 10.706], [1.318, 0.357, 6.392], [1.547, 7.996, 7.183], [1.482, 3.753, 9.767], [4.386, 1.3, 14.641], [9.506, 6.706, 9.701], [7.268, 7.373, 6.097], [4.265, 6.544, 6.779], [5.078, 0.371, 12.151], [5.257, 3.793, 6.791], [1.049, 0.831, 7.929], [6.372, 5.046, 14.093], [5.643, 7.14, 6.137], [7.098, 10.354, 5.861], [4.588, 4.807, 10.678], [3.792, 8.606, 10.262], [0.276, 7.023, 7.465], [10.135, 10.228, 11.089], [10.374, 3.255, 13.459], [1.147, 5.297, 9.487], [8.124, 0.929, 5.2], [0.336, 6.236, 10.51], [5.025, 9.357, 14.15], [0.174, 1.377, 22.917], [0.174, 6.632, 22.916], [5.427, 2.53, 23.339], [8.813, 5.565, 17.874], [4.54, 3.224, 15.605], [8.928, 7.781, 23.34], [8.925, 9.217, 21.812], [0.108, 5.153, 18.914], [1.675, 3.908, 19.729], [1.919, 7.779, 23.342], [7.174, 6.633, 22.92], [7.174, 0.128, 21.331], [3.673, 0.127, 21.329], [1.924, 3.966, 21.819], [5.425, 7.781, 23.348], [8.925, 5.339, 23.289], [8.93, 8.292, 17.34], [5.031, 1.486, 19.261], [3.342, 7.142, 15.548], [7.119, 8.505, 18.505], [1.906, 7.238, 17.04], [6.872, 1.233, 19.324], [0.478, 6.593, 15.683], [7.178, 2.854, 21.524], [3.674, 5.379, 21.334], [0.177, 5.37, 21.336], [6.116, 8.409, 16.722], [0.176, 2.844, 21.526], [3.674, 6.63, 22.92], [5.421, 0.09, 23.286], [1.923, 9.215, 21.81], [9.006, 1.845, 15.739], [0.174, 8.094, 21.517], [1.927, 5.337, 23.29], [5.426, 3.97, 21.814], [6.119, 2.274, 16.316], [3.741, -0.074, 19.161], [8.749, 9.049, 19.75], [5.424, 9.218, 21.816], [8.928, 3.968, 21.818], [7.26, 4.886, 19.225], [6.448, 6.589, 18.495], [9.098, 4.075, 19.851], [7.979, 3.252, 16.404], [5.532, 9.355, 19.625], [1.922, 2.526, 23.347], [7.27, 0.044, 17.791], [3.675, 2.853, 21.53], [1.72, 5.225, 17.491], [2.252, 1.341, 18.59], [5.052, 6.698, 16.563], [3.689, 6.967, 18.092], [8.923, 0.087, 23.284], [3.675, 8.101, 21.531], [0.174, 0.12, 21.332], [0.593, 7.099, 18.77], [5.482, 4.183, 19.767], [7.173, 5.38, 21.336], [10.141, 0.536, 18.308], [8.952, 6.67, 15.955], [8.925, 2.529, 23.344], [5.422, 5.339, 23.288], [1.101, 9.146, 17.072], [7.175, 1.384, 22.913], [0.543, 2.083, 19.173], [7.173, 8.101, 21.529], [1.923, 0.085, 23.282], [3.673, 1.38, 22.915], [0.115, 9.083, 18.902], [1.989, 9.367, 19.706], [2.625, 2.846, 16.022], [0.81, 4.192, 15.658], [2.361, 6.996, 13.566], [6.825, 6.116, 15.279], [1.636, 3.511, 11.369], [3.593, 4.913, 18.931], [7.665, 0.08, 14.389], [3.943, -0.266, 17.182], [5.828, 0.024, 15.952], [9.271, 10.086, 15.988], [0.004, 3.287, 17.73], [1.011, 8.654, 13.418], [7.135, 3.633, 14.351], [8.701, 8.151, 14.638], [8.572, 1.988, 13.431], [9.146, 4.683, 15.541], [7.465, 2.941, 18.416], [2.199, 0.719, 16.42], [4.817, 4.685, 17.064], [7.432, 8.882, 13.111], [4.069, 6.758, 12.388]]}, "notes_on_the_results": {"known_limit": "Where our DFT code holds a lanthanide's 4f shell in the core, it uses pslibrary's PAW files with an added f projector. That projector was set by agreement with VASP, so a repeat in VASP isn't wholly independent. "}, "run_times": ["melt and quench of 2 cells with the learned potential PET-MAD, 64 runs (164 atoms): 2,441 to 5,552 s each on 4 vCPUs (AMD EPYC, Intel Xeon).", "r²SCAN relaxation in our DFT code, 128 runs (164 atoms): 108 to 2,228 s each on 16 vCPUs (AMD EPYC, Intel Xeon).", "HSE06 single point in our DFT code, 4 runs (164 atoms): 458 to 1,429 s each on 16 vCPUs (AMD EPYC, Intel Xeon)."]}